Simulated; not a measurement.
{"formula": "Ag5Cu3(PO4)4", "space_group": "C2/c", "property": "magnetic ground state among collinear orders", "method": {"name": "r²SCAN", "program": "dft", "known_error": "On insulators without a U in our tests, it told rightly whether a magnet has a net moment or is an antiferromagnet in 124 of 135, missed measured ordered moments by 0.4 μB on average, and gave an order to 9 of 22 that really have none. Its competing phases and elements may have used any of our builds. Put on one zero, their energies agreed within 0.13 meV per atom in nine of ten, but about one magnetic run in fifty ended in another state."}, "notes": ["The moments are spins alone, and a site's is that within a sphere whose radius is about 0.4 of its atom's shortest bond.", "A label such as Ag1 counts that element's sites, in the structure's order.", "r²SCAN binds monovalent Cu in oxides too weakly against divalent Cu and the metal, by about 0.1 eV for each Cu atom in our test against measurement. So it makes Cu₂O unstable against CuO and Cu, though the real one is stable."], "caution": "Some of these results are doubtful; see the notes after them.", "structure": {"cell": {"a": 18.476, "b": 5.012, "c": 16.416, "beta": 115.24}, "sites": [["Ag", "4e", 0, 0.1724, 0.25], ["Ag", "8f", 0.1308, 0.2204, 0.1207], ["Ag", "8f", 0.1762, 0.2362, 0.7439], ["Cu", "4c", 0.25, 0.25, 0], ["Cu", "8f", 0.1014, 0.2354, 0.4688], ["P", "8f", 0.0108, 0.3043, 0.6053], ["P", "8f", 0.22, 0.2455, 0.3787], ["O", "8f", 0.0018, 0.3894, 0.1184], ["O", "8f", 0.0465, 0.1682, 0.6989], ["O", "8f", 0.0695, 0.1876, 0.9573], ["O", "8f", 0.0775, 0.2753, 0.5714], ["O", "8f", 0.1381, 0.2957, 0.3775], ["O", "8f", 0.2141, 0.31, 0.2845], ["O", "8f", 0.2153, 0.0726, 0.5489], ["O", "8f", 0.2484, 0.0488, 0.9006]], "relaxed_in": "r²SCAN", "starting_structure": "a calculated one from the Materials Project"}, "values": {"magnetic_order": "antiferromagnetic", "kind_of_order_is_decided_in_this_method": true, "net_moment_μB_per_formula_unit": 0.0, "site_moments_μB": {"Ag1": [0.26, -0.26], "Ag3": [0.06, -0.06], "Cu1": [0.67, -0.67], "Cu2": [0.69, -0.69], "O1": [0.09, -0.09], "O2": [0.1, -0.1], "O5": [0.05, -0.05], "O8": [0.06, -0.06]}, "list_of_orders": [{"order": "the ground state's order (spins opposed in none of the Ag1–Cu2 pairs at 3.28 Å, all of the Cu1–Cu2 pairs at 3.54 Å and all at 3.64 Å)", "energy_meV_per_magnetic_atom": -27}, {"order": "spins opposed in half of the Ag1–Cu2 pairs at 3.28 Å, all of the Cu1–Cu2 pairs at 3.54 Å and none at 3.64 Å", "energy_meV_per_magnetic_atom": -25}, {"order": "spins opposed in all of the Ag1–Cu2 pairs at 3.28 Å, all of the Cu1–Cu2 pairs at 3.54 Å and all at 3.64 Å", "energy_meV_per_magnetic_atom": -21}, {"order": "parallel spins", "energy_meV_per_magnetic_atom": 0}]}, "ground_state": {"method": "r²SCAN", "program": "dft", "energy_above_hull_meV_per_atom": 17}, "notes_on_the_results": {"notes": ["By their coarse meshes of k-points, the list's energies can be several meV off.", "The crystal's relaxation moved far from the starting structure.", "Spins are opposed in all of the Cu1–Cu2 pairs at 3.54 Å and in all at 3.64 Å. The spins form alternating (010) layers, 2.5 Å apart.", "This is the lowest state found from 35 collinear starts. The list's distances and energies, per Cu, are from rougher runs with fewer k-points, on one structure close to the final one. With the two compared states relaxed and with the full k-points, this state lies 14.0 meV per Cu below parallel spins. The list leaves out further states, from −21 up.", "Without a U, the gap in r²SCAN of a compound with moments on an open d shell can be several times too narrow."]}}